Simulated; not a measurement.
{"subject": "Diffusion of one Pd adatom on Os(0001)", "series": ["Adatoms on Os(0001), in which the adatom changes", "Pd adatoms on metals' close-packed faces, in which the substrate's metal changes"], "substrate": "The cell has Os₆₄ and one adatom, in 10.92 × 10.92 Å at 60°, and is 22.0 Å high. It was cut from the hcp crystal (a = 2.731 Å in r²SCAN+rVV10, and r²SCAN+rVV10's c/a of 1.578), with close-packed rows along x, and its lowest 32 atoms are held. The clean slab was relaxed in each semilocal method, also from one random shake, which found nothing lower by over 0.02 eV. No other reconstruction was tried, whatever the real face does.", "method": {"r²SCAN+rVV10": "Plane-wave PAW in the DFT code, with a cutoff of 570 eV (the middle of a smooth one), 3 × 3 k-points centred on Γ, Gaussian smearing of 0.15 eV extrapolated to zero, and a dipole correction. Sites and saddles were run without spin, unless a test of each found a lower magnetic state. Each site and saddle is converged to 0.03 eV/Å on DFT's own forces, and each saddle's DFT curvature along its path is negative or nearly zero, unless a doubt says otherwise. Forces had an SCF tolerance of 1e-6 eV an atom, which is looser than the default. Each energy had the default, and the program's search for lower electronic states.", "PBEsol": "Converged in the same way at its own lattice constant (-0.1%), with a cutoff of 420 eV. Its points began at r²SCAN+rVV10's, and it had no search of its own for other sites or paths.", "RPBE": "Converged in the same way at its own lattice constant (+1.2%), with a cutoff of 420 eV. Its points began at r²SCAN+rVV10's, and it had no search of its own for other sites or paths.", "search": "The learned potential PET-MAD-S v1.6.0 and then PET-OMAD-S v1.0.0, corrected to this case's 12 r²SCAN+rVV10 points, proposed the structures. From 6 unlike places it found 2 sites and traced 2 paths between sites, and 5 exchanges with one surface atom, of which DFT followed the lowest if it came within about 0.6 eV of the hops. Every energy here is DFT's, but which sites a saddle joins, and the stability of each point in other directions, rest on that corrected potential. An exchange that DFT didn't follow can still end far below the adatom's lowest site.", "left_out": "The energies have no zero-point or thermal part, and no spin–orbit coupling. The cell is neutral, and the surface has no defects but those named."}, "known_errors": ["Against 87 measured barriers on flat faces, mostly of metals, r²SCAN+rVV10's median error is 26% (0.08 eV), more often too high than too low, which misses our mark of 20%. Between cases that share an adatom or a substrate and differ by over 0.1 eV, it has the right order in 169 of 186 pairs, with a mean error of 47% of the mean difference. The measurements have errors too, and those of different laboratories sometimes differ severalfold. On the 67 that all three have, the median errors are 25% in r²SCAN+rVV10, 26% in PBEsol and 19% in RPBE.", "Against 26 measured adsorption energies of metal atoms, nearly all on metals, r²SCAN+rVV10's median error is 26% (0.53 eV; always guessing the measured median gives 15%), and it binds too strongly in 21. That misses our mark of 10%.", "A harder search from other starts, begun on another potential, was made for 24 random cases of this sort. It changed none of 31 barriers by over 0.03 eV, and 2 more had a value in only one of the searches. Rearranged structures are only met by chance, and it met one over 0.1 eV below the usual search's lowest in 1 of those cases. In one its lowest site was 1.6 eV (20%) higher.", "In 15 random cases on flat metals, two more layers with a finer k-mesh and more vacuum changed barriers by a mean of 0.01 eV (2% of their mean size) and at most 0.03 eV, and adsorption energies by a mean of 0.04 eV (1% or less of their mean size) and at most 0.14 eV. In 1 case the larger cell gave no barrier. In one more the two cells' lowest sites were unlike structures, 2.8 eV apart.", "In 11 random cases on flat metals, a wider cell changed barriers by a mean of 0.01 eV (3% of their mean size) and at most 0.07 eV, and adsorption energies by a mean of 0.04 eV (1% of their mean size) and at most 0.11 eV. In one more the two cells' lowest sites were unlike structures, 1.1 eV apart."], "meanings": "An adsorption energy is from the clean slab and the free atom, and is negative where the atom binds. A barrier for hopping is the highest saddle on the lowest route that was found from the adatom's lowest site to a copy of it, less that site's energy. A structure counts as rearranged, and not as a site, if an atom of the slab has left its place, or if the adatom lies over 2 Å below where it would touch the slab from above (by covalent radii).", "energies_eV": {"barrier for hopping, in the easiest direction": {"r²SCAN+rVV10": 0.214, "PBEsol": 0.211, "RPBE": 0.173}, "adsorption energy": {"r²SCAN+rVV10": -4.409, "PBEsol": -4.404, "RPBE": -3.359}}, "agreement_between_methods": ["The barrier for hopping spans 0.041 eV among these 3 methods, or 21% of their mean size.", "The adsorption energy spans 1.050 eV among these 3 methods, or 26% of their mean size.", "They agree on the sign of each energy that more than one of them gives."], "rates_per_second": {"about": "At 25, 100, 250 and 400 °C, for crossing one copy of that saddle from the site that its barrier counts from, by transition-state theory with no tunnelling or recrossing. Every method takes r²SCAN+rVV10's prefactors, which treat the adatom alone, on a held slab, as a quantum harmonic oscillator. The prefactors haven't been checked against measurements, and an error of 0.1 eV in a barrier changes a rate 49-fold at 25 °C and 5.6-fold at 400 °C.", "hopping, in the easiest direction": {"prefactor": "2.1e12, 2.1e12, 2.1e12, 2.1e12 (from vibrations of 2.4, 2.4 and 5.3 THz at the site, and 2.7 and 5.4 THz across the saddle)", "note": "The barrier is under 3 kT from 400 °C in RPBE. The motion is then no longer by separate hops, and the rate is only a scale.", "r²SCAN+rVV10": "5.1e8, 2.7e9, 1.8e10, 5.3e10", "PBEsol": "5.8e8, 3.0e9, 2.0e10, 5.6e10", "RPBE": "2.5e9, 9.8e9, 4.6e10, 1.1e11", "fastest_over_slowest": "4.9, 3.6, 2.5, 2"}}, "routes_in_r²SCAN+rVV10": {"barrier for hopping, in the easiest direction": "Routes of this height span the whole plane. On the corrected potential one of them has 2 moves, of 1.5 and 1.6 Å, and advances by (-1.4, 2.4) Å."}, "sites_and_saddles_in_r²SCAN+rVV10": {"lowest site": {"place": "an hcp hollow (above an atom of the second layer)", "nearest_neighbours_A": "3 Os at 2.58", "height_over_the_clean_slab's_outermost_atom_A": 2.01, "most_displaced_atom_of_the_slab": "Os, by 0.08 Å", "adatom's_Bader_charge_e": -0.11, "adatom's_Hirshfeld_moment_muB": 0.0, "change_in_the_work_function_eV": -0.47, "atoms_around_the_adatom_A": "Pd 0.00 0.00 0.00; Os -1.43 -0.83 -1.99; Os 0.00 1.65 -1.99; Os 1.43 -0.83 -1.99; Os -2.75 1.59 -2.01; Os 0.00 -3.17 -2.01; Os 2.75 1.59 -2.01; Os 0.00 0.00 -4.09"}, "saddle of the hop": {"energy_over_the_lowest_site_eV": 0.214, "place": "a bridge", "nearest_neighbours_A": "2 Os at 2.53", "height_over_the_clean_slab's_outermost_atom_A": 2.1, "most_displaced_atom_of_the_slab": "Os, by 0.05 Å", "adatom's_Bader_charge_e": -0.08, "adatom's_Hirshfeld_moment_muB": 0.0, "change_in_the_work_function_eV": -0.47, "adatom's_rough_share_of_the_motion_along_the_path": 0.98, "atoms_around_the_adatom_A": "Pd 0.00 0.00 0.00; Os -0.76 1.19 -2.10; Os 0.65 -1.26 -2.10; Os 1.95 1.12 -2.08; Os -2.11 -1.22 -2.08; Os 0.61 3.52 -2.10; Os 3.35 -1.24 -2.10"}, "other site 1": {"energy_over_the_lowest_site_eV": 0.11, "place": "an fcc hollow (above no atom of the second layer)", "nearest_neighbours_A": "3 Os at 2.62", "height_over_the_clean_slab's_outermost_atom_A": 2.11, "most_displaced_atom_of_the_slab": "Os, by 0.02 Å", "adatom's_Bader_charge_e": -0.08, "adatom's_Hirshfeld_moment_muB": 0.0, "change_in_the_work_function_eV": -0.49, "atoms_around_the_adatom_A": "Pd 0.00 0.00 0.00; Os 0.00 -1.57 -2.09; Os 1.36 0.79 -2.09; Os -1.36 0.79 -2.09; Os 2.74 -1.58 -2.11; Os -2.74 -1.58 -2.11; Os 0.00 3.17 -2.11"}}, "clean_surface": {"work_function_eV": {"r²SCAN+rVV10": 5.48, "PBEsol": 5.47, "RPBE": 5.2}, "top_layer's_d_band_centre_from_the_Fermi_level_eV": {"r²SCAN+rVV10": {"Os": -1.7}}}, "free_atom": {"moment_muB": {"r²SCAN+rVV10": 0.0, "PBEsol": 0.0, "RPBE": 0.0}}, "run_times": ["r²SCAN+rVV10 relaxation of a bulk metal in the DFT code (2 atoms): 18 s on 8 vCPUs (AMD EPYC).", "r²SCAN+rVV10 relaxation of a clean slab (64 atoms): 483 s on 16 vCPUs (AMD EPYC).", "search for sites and paths on the learned potential PET-MAD-S v1.6.0 (65 atoms): 182 s on 8 vCPUs (AMD EPYC).", "r²SCAN+rVV10 single points that steer the search in the DFT code, 3 runs (65 atoms): 15 to 18 s each on one H100.", "search for sites and paths on the learned potential PET-OMAD-S v1.0.0, corrected to the DFT points so far, 2 runs (65 atoms): 125 to 178 s each on 8 vCPUs (AMD EPYC, Intel Xeon).", "r²SCAN+rVV10 points that settle a minimum, and its search for lower states, in the DFT code, 2 runs (65 atoms): 51 to 55 s each on one H100.", "r²SCAN+rVV10 points that settle a saddle, and its search for lower states, in the DFT code (65 atoms): 51 s on one H100.", "r²SCAN+rVV10 single point of a clean slab, with the search for lower states, in the DFT code (64 atoms): 1,715 s on 16 vCPUs (Intel Xeon).", "r²SCAN+rVV10 states of a free atom in the DFT code (1 atoms): 141 s on 8 vCPUs (AMD EPYC).", "r²SCAN+rVV10 single points for the adatom's vibrations in the DFT code, 2 runs (65 atoms): 29 to 30 s each on one H100.", "PBEsol relaxation of a bulk metal in the DFT code (2 atoms): 9 s on 8 vCPUs (AMD EPYC).", "PBEsol relaxation of a clean slab, 2 runs (64 atoms): 23 to 319 s each on 16 vCPUs (AMD EPYC).", "PBEsol single point of a clean slab, with the search for lower states, in the DFT code (64 atoms): 318 s on 16 vCPUs (AMD EPYC).", "PBEsol states of a free atom in the DFT code (1 atoms): 14 s on 8 vCPUs (AMD EPYC).", "PBEsol points that settle a minimum, and its search for lower states, in the DFT code, 2 runs (65 atoms): 24 s each on one H100.", "PBEsol points that settle a saddle, and its search for lower states, in the DFT code (65 atoms): 38 s on one H100.", "RPBE relaxation of a bulk metal in the DFT code (2 atoms): 9 s on 8 vCPUs (AMD EPYC).", "RPBE relaxation of a clean slab, 2 runs (64 atoms): 32 to 323 s each on 16 vCPUs (AMD EPYC).", "RPBE single point of a clean slab, with the search for lower states, in the DFT code (64 atoms): 361 s on 16 vCPUs (AMD EPYC).", "RPBE states of a free atom in the DFT code (1 atoms): 18 s on 8 vCPUs (AMD EPYC).", "RPBE points that settle a minimum, and its search for lower states, in the DFT code, 2 runs (65 atoms): 30 to 31 s each on one H100.", "RPBE points that settle a saddle, and its search for lower states, in the DFT code (65 atoms): 28 s on one H100."]}